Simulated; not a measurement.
{"step": "cyclo[CH2CH2CH2CHCH]* → cyclo[CH2CH2CHCHCH]* + H*", "face": "Ir(211)", "about": "Part of a network of reactions for the thermal atomic layer deposition of Ir on itself. The slab was cut from the crystal at rev-vdW-DF2's lattice (a = 3.859 Å), and is 8.5 Å thick, with its lowest 50% of atoms held. It has (111) terraces three atoms wide, between (100) steps. In rev-vdW-DF2's tests of this slab with Cl, CO and an adatom, a finer k-mesh than the energies' moved an energy of adsorption by up to 0.008 eV (0.4%), a wider cell (where the site was the same) by 0.009 eV (0.5%), and more held layers by 0.02 eV (1.2%), where the percentages are of those energies' mean size.", "method": "Plane-wave PAW DFT in our DFT code. rev-vdW-DF2 made the structures and vibrations, from starts that learned potentials proposed, and r²SCAN+rVV10, optB88-vdW and RPBE are single points on those structures. optB88-vdW is close kin to rev-vdW-DF2, so their agreement shows little, and RPBE has no dispersion, so it binds large fragments too weakly. A star marks what is adsorbed. Each fragment is alone in its cell on a clean face, where a film that grows is crowded and rough. Energies are electronic, with no zero-point energy unless they say so. The slab is Ir72, with its lowest 36 atoms held, in a cell of 1.09 nm² by 25 Å, with a dipole correction. Its k-mesh is 2×2 shifted for structures and 3×3 shifted for energies, which are extrapolated from a Gaussian smearing of 0.2 eV. Each energy had a search for lower electronic states. rev-vdW-DF2's also tested for a magnet, and the other methods have spin only where it found one. Wavenumbers are with the slab held still, so by the reduced mass the stretch of a bond to one of its atoms is too low, by up to about half where that atom is much the lighter. Reactants and products are each at their lowest found, and apart, from runs that aren't among those timed here. Free molecules and solids were relaxed in rev-vdW-DF2 too, in cells and meshes of their own, and each method has one cutoff for them and the slab. Atoms count as bonded within 1.22 times the sum of their covalent radii plus 0.1 Å, and hollows of different stacking aren't told apart.", "search": "The learned potential PET-MAD began 18 scans and 40 guesses with the bonds half made, and refined the lowest, which it also tried at 24 other places. Another learned potential climbed from 32 copies of the lowest tops. DFT tried 3 of the lowest paths, and a lower one may exist. Moves between sites and conformers are taken to be faster than the step. One calculator jumped between all these structures, which is the likely cause of any warning on its trajectory's energy.", "known_errors": ["Against 15 barriers of small molecules on Ru, Rh, Ir and NiAl, derived from measurements (three are those of functionals that match molecular beams, one of them RPBE), the mean absolute error was 0.41 eV (46% of the mean size) in rev-vdW-DF2, 0.50 (55%) in r²SCAN+rVV10, 0.35 (39%) in optB88-vdW and 0.16 (18%) in RPBE. On average rev-vdW-DF2 put the 7 from the gas 0.56 eV (77%) too low, the 5 splittings on the surface 0.29 eV (31%) too low and the 3 recombinations 0.28 eV (22%) too high. In rev-vdW-DF2, 29 differences between them of over 0.2 eV (0.87 on average) were 58% off, and 86% had the right sign. So rev-vdW-DF2 missed our pass mark (0.2 eV and 25%, with differences under 50% off and 85% right in sign). RPBE met it. Trends between faces are barely tested. No measured case had a halogen, a precursor or a large ligand, or was on Mo or a silicide.", "A random 162 steps were searched again on PET-MAD alone, about three times as hard and from another seed. In rev-vdW-DF2 its top was over 0.1 eV lower (about 14% of a typical barrier) in 24, and that much higher in 11. Only 10 of the lower ones were converged saddles that lead to the products, and those were at most 0.5 eV lower.", "As a test of the program alone, VASP made r²SCAN+rVV10 single points on the same structures for 1099 steps of smaller fragments without spin. Its barriers differed from our DFT code's by a mean 0.004 eV (0.6% of their mean size), and by at most 0.03."], "outcome": "The top is a saddle that was converged on DFT's forces, with a negative curvature along its mode. DFT relaxations from its two sides gave the structures before and after it. Those could stop at 0.05 eV/Å, so either may be a shelf and no true minimum.", "top_above_the_reactants_eV": {"rev-vdW-DF2": 0.23, "r²SCAN+rVV10": 0.23, "optB88-vdW": 0.29, "RPBE": 0.27, "range": "0.06 eV, 24% of their mean size (0.06 eV without RPBE)"}, "top_above_the_free_molecule_eV": {"rev-vdW-DF2": -1.97, "r²SCAN+rVV10": -2.35, "optB88-vdW": -1.84, "RPBE": -0.78, "range": "1.57 eV, 90% of their mean size (0.51 eV without RPBE)", "signs": "agree"}, "reaction_energy_eV": {"rev-vdW-DF2": -0.68, "r²SCAN+rVV10": -0.76, "optB88-vdW": -0.63, "RPBE": -0.54, "range": "0.22 eV, 34% of their mean size (0.13 eV without RPBE)", "signs": "agree"}, "rates": {"about": "By transition-state theory, at kT/h over the highest in free energy of the top and the two sides, with no tunnelling, diffusion or count of equivalent paths. Where two fragments meet, a constant is per site, and is to be multiplied by both coverages. The adsorbate's atoms vibrate harmonically on a rigid slab, with imaginary modes and those under 50 cm⁻¹ raised to that, which understates the entropy of what is loosely bound.", "°C": [200, 300, 400], "forward": {"rev-vdW-DF2_zero_point_change_to_the_top_eV": -0.1, "rev-vdW-DF2_prefactor_over_the_top_at_300_°C_per_s": "9.7e+12", "log10_rate_constant_per_s": {"rev-vdW-DF2": [11.5, 11.8, 12.1], "r²SCAN+rVV10": [11.5, 11.8, 12.1], "optB88-vdW": [10.9, 11.3, 11.6], "RPBE": [11.1, 11.5, 11.8], "range": [0.6, 0.5, 0.5], "range_without_RPBE": [0.6, 0.5, 0.5]}}, "backward": {"rev-vdW-DF2_zero_point_change_to_the_top_eV": 0.0, "rev-vdW-DF2_prefactor_over_the_top_at_300_°C_per_s": "6.2e+12", "log10_rate_constant_per_s": {"rev-vdW-DF2": [3.1, 4.8, 6.0], "r²SCAN+rVV10": [2.2, 4.1, 5.4], "optB88-vdW": [2.9, 4.7, 5.9], "RPBE": [4.2, 5.7, 6.8], "range": [2.0, 1.6, 1.4], "range_without_RPBE": [0.9, 0.7, 0.6]}}, "from_the_gas": {"about": "Of an ideal gas that is trapped at every collision, and then either leaves or takes this step, on 15 sites a nm².", "collisions_per_site_and_s_at_10_Pa": [9800.0, 8900.0, 8200.0], "log10_chance_per_collision": {"rev-vdW-DF2": [0.0, 0.0, 0.0], "r²SCAN+rVV10": [0.0, 0.0, 0.0], "optB88-vdW": [0.0, 0.0, 0.0], "RPBE": [0.0, 0.0, 0.0], "range": [0.0, 0.0, 0.0], "range_without_RPBE": [0.0, 0.0, 0.0]}}}, "in_rev-vdW-DF2": {"apart": {"cyclo[CH2CH2CH2CHCH]*": "C to 2 Ir; H to 1 Ir; C to 1 Ir", "cyclo[CH2CH2CHCHCH]*": "C to 2 Ir; C to 1 Ir (×2)", "H*": "H to 2 Ir"}, "along_the_path": {"before": {"eV_against_the_top_on_the_structures_mesh": -0.09, "parting_C11–H12_Å": 1.18, "bonded": "C to 1 Ir (×3); H to 1 Ir"}, "top": {"eV_against_the_top_on_the_structures_mesh": 0.0, "parting_C11–H12_Å": 1.47, "bonded": "C to 1 Ir (×3); H to 1 Ir"}, "after": {"eV_against_the_top_on_the_structures_mesh": -0.65, "parting_C11–H12_Å": 2.5, "bonded": "C to 2 Ir; C to 1 Ir (×2); H to 2 Ir"}}, "at_the_top": {"bonds_to_the_slab_Å": {"C1–Ir(s)": [2.21], "C3–Ir(s)": [2.1], "C11–Ir(s)": [2.28], "H12–Ir(s)": [1.7]}, "own_bonds_Å": {"C1–C3": 1.48, "C3–C5": 1.54, "C5–C8": 1.55, "C1–C11": 1.46, "C8–C11": 1.53}, "bader_charge_e": 0.03, "bader_charges_e": {"C1": -0.1, "C3": -0.1, "C5": 0.04, "C8": 0.04, "C11": -0.08}, "work_function_eV": {"clean": 5.53, "with_it": 4.49}, "d_band_centre_of_the_bonded_atoms_when_clean_eV": -1.9, "largest_move_of_a_slab_atom_Å": 0.14, "wavenumbers_cm-1": "727i 61 82 107 179 200 354 434 499 570 661 714 806 851 884 898 915 952 1000 1022 1056 1109 1156 1172 1216 1244 1260 1297 1318 1422 1433 1794 2909 2951 2993 3000 3002 3023 3067", "structure_Å": "C1 0.00 0.00 1.80; H2 0.86 0.66 1.70; C3 -1.36 0.55 1.98; H4 -1.41 1.62 2.19; C5 -2.05 -0.37 3.02; H6 -1.95 0.11 4.01; H7 -3.12 -0.50 2.84; C8 -1.26 -1.70 3.00; H9 -1.78 -2.46 2.39; H10 -1.14 -2.12 4.01; C11 0.09 -1.33 2.39; H12 0.51 -2.39 1.46; H13 1.01 -1.56 2.95; Ir(s) 0.12 -1.42 0.11; Ir(s) -2.09 0.23 0.04"}}, "notes": ["No barrier was sought between the gas and its adsorbed state."], "run_times": ["a search for a fragment's poses with the learned potential PET-MAD (85 atoms): 779 s on 16 vCPUs (Intel Xeon).", "a search for a step's saddles with the learned potential PET-MAD (85 atoms): 1,215 s on 16 vCPUs (Intel Xeon).", "rev-vdW-DF2 search for a saddle and its ends in our DFT code, with the learned potential PET-MAD choosing the steps (85 atoms): 3,486 s on 16 vCPUs (Intel Xeon).", "rev-vdW-DF2 relaxation of a slab in our DFT code (72 atoms): 37 s on 16 vCPUs (AMD EPYC).", "rev-vdW-DF2 single point on a slab in our DFT code, with a search for lower electronic states, 3 runs (72 to 85 atoms): 23 to 681 s each on 16 vCPUs (AMD EPYC, Intel Xeon).", "r²SCAN+rVV10 single point on a slab in our DFT code, with a search for lower electronic states, 2 runs (72 to 85 atoms): 120 to 143 s each on 16 vCPUs (AMD EPYC).", "optB88-vdW single point on a slab in our DFT code, with a search for lower electronic states, 2 runs (72 to 85 atoms): 48 to 191 s each on 16 vCPUs (AMD EPYC, Intel Xeon).", "RPBE single point on a slab in our DFT code, with a search for lower electronic states, 2 runs (72 to 85 atoms): 37 to 173 s each on 16 vCPUs (AMD EPYC, Intel Xeon).", "searches for saddles and their ends with a learned potential, and not DFT (85 atoms): 23 s on one shared H100.", "rev-vdW-DF2 force constants of an adsorbate by finite differences in our DFT code, 3 runs (85 atoms): 456 to 859 s each on 16 vCPUs (AMD EPYC, Intel Xeon)."]}